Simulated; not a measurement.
{"material": "P2₁/m ZrTe₃(001) on Fm-3m LaTe(100)", "family": "joints between two conductors", "design": {"substrate": "LaTe", "film": "ZrTe3", "fit": 1}, "method": "One abrupt interface between two stoichiometric slabs in vacuum, at 0 K, with the film strained to the substrate. Indices are on the axes of each space group's standard setting. Each crystal was relaxed beforehand in r²SCAN+rVV10 in VASP. The learned potential PET-MAD ranked its faces and endings, and with D3 chose the arrangement, and but for magnetic metals and some other magnets set the film's thinning and inner displacements and each slab's far face, which DFT holds as they are. r²SCAN+rVV10 in our DFT code (PAW, 480 eV, dipole correction) relaxed up to 6 Å on each side of the interface, and the same atoms of each slab alone, for up to three pairs of endings. The values are those of the pair with the highest work of separation less the cost of its two cuts, which is the potential's less what the bare slabs gain in DFT.", "check_against_measurements": {"summary": "The works were compared with published values for 30 pairs. The 6 pairs of solid elements, whose values rest on estimated surface energies, were 0.27 J/m² off (root mean square), but the 24 of a metal on a carbide, nitride or boride, mostly measured as liquid drops and then raised by 28% (the median by which the solid metals' calculated surface energies exceed their liquids' measured surface tensions), were 1.3 J/m² too high on average, and their differences hardly beat predicting none (1.15 against 1.26 J/m²). The work functions of 41 faces, nearly all of elements, were 0.31 eV off, and 0.11 eV too low on average. Works between other compounds, and the distance, are unchecked. About a fifth of the library was added after this comparison: most of its magnets, ordered alloys and semimetals, every crystal of over 24 atoms, and those with Pr, Nd or a noble gas.", "properties": {"work of separation": {"bar": "missed, with an error in a change of 1.18 J/m², against a bar of 0.45 and 1.44 for predicting no change", "least_change_taken_as_resolved": "1.45 J/m²"}, "contact potential": {"bar": "missed, with an error in a change of 0.41 eV, against a bar of 0.30 and 0.82 for predicting no change", "least_change_taken_as_resolved": "0.45 eV"}}}, "warnings": ["Nothing tests how far the two crystals would react in time, or whether this interface could be grown. Other faces, endings or oxygen contents can give very different values."], "substrate": {"formula": "LaTe", "space_group": "Fm-3m", "lattice_lengths_A": [6.466, 6.466, 6.466], "face": "(100)", "cells_in_the_ending": 1, "outer_planes_before_relaxing": "LaTe, LaTe at 3.2 Å", "on_the_relaxed_bare_face": "each element's outermost atom lies at a depth of 0.0 Å for Te and 0.4 Å for La", "bare_work_function_eV": 2.82}, "film": {"formula": "ZrTe3", "space_group": "P2_1/m", "lattice_lengths_A": [5.916, 3.972, 10.22], "face": "(001)", "cells_in_the_ending": 1, "outer_planes_before_relaxing": "Te₂, Zr at 1.7 Å, Te at 2.9 Å", "on_the_relaxed_bare_face": "each element's outermost atom lies at a depth of 0.0 Å for Te and 1.7 Å for Zr", "note": "The lattice lengths are the unstrained crystal's, and the bare levels the strained film's.", "bare_work_function_eV": 4.89}, "fit": "5 cells of ZrTe₃(001) on 6 of LaTe(100), with [120] along [01-3], in 125.4 Å² and 128 atoms; the film is strained by +3.7% and +3.0% in the plane and −1.3% along its normal", "values": {"work_of_separation_J_per_m2": 1.13, "shortest_distance_across_A": 3.16, "contact_potential_eV": 2.07}, "standard_errors": {}, "definitions": {"work_of_separation_J_per_m2": "The energy to part the interface into two relaxed slabs, with the film still strained.", "shortest_distance_across_A": "The shortest distance between an atom of the substrate and one of the film.", "contact_potential_eV": "The film's work function less the substrate's, on the bare faces that join."}, "search": ["the learned potential PET-MAD, with D3's dispersion, relaxed 32 placings, and has a work of separation of 1.20 J/m² for this one", "LaTe ends, before relaxing and in one cell of its face, in LaTe, LaTe at 3.2 Å", "ZrTe₃ ends, before relaxing and in one cell of its face, in Te₂, Zr at 1.7 Å, Te at 2.9 Å"], "other_endings": [], "bonding": "shortest distance across 3.16 Å (Te–La, the film's atom first); contacts within 1.17 times their covalent radii and 0.7 Å of both atoms' shortest: Te–La 13.6 per nm² at 3.16–3.80 Å", "structure": {"cell_A": [[4.572, 9.145, 0.0], [-9.145, 9.145, 0.0], [0.0, 0.0, 43.2]], "symbols": "La Te La Te La Te La Te La Te La Te La Te La Te La Te La Te La Te La Te La Te La Te La Te La Te La Te La Te La Te La Te La Te La Te La Te La Te Te Te Zr Te Te Zr Te Te Te Te Zr Te Te Zr Te Te Te Te Zr Te Te Zr Te Te Te Te Zr Te Te Zr Te Te Te Te Zr Te Te Zr Te Te Te Te Zr Te Te Zr Te Te Te Te Zr Te Te Zr Te Te Te Te Zr Te Te Zr Te Te Te Te Zr Te Te Zr Te Te Te Te Zr Te Te Zr Te Te", "substrate_atoms": 48, "positions_from_the_learned_potential_A": [[-2.27, 6.85, 7.13], [-4.56, 4.56, 6.72], [-4.56, 4.57, 10.05], [-2.28, 6.85, 10.2], [-2.29, 6.88, 13.31], [-0.02, 13.73, 13.45], [-4.7, 4.76, 16.89], [-2.38, 6.92, 16.47], [-2.27, 11.42, 7.13], [-4.56, 9.14, 6.72], [-4.56, 9.14, 10.05], [-2.28, 11.43, 10.2], [-2.27, 11.4, 13.33], [-4.57, 9.15, 13.43], [-4.58, 9.16, 17.62], [-2.08, 11.27, 16.51], [-6.84, 6.85, 7.13], [-4.56, 13.71, 6.72], [-4.56, 13.71, 10.05], [-6.85, 6.85, 10.2], [-6.87, 6.89, 13.31], [-4.55, 13.7, 13.45], [-4.44, 13.54, 16.93], [-2.47, 16.16, 16.48], [-6.84, 11.42, 7.13], [-9.13, 9.14, 6.72], [-9.14, 9.14, 10.05], [-6.85, 11.43, 10.2], [-6.85, 11.43, 13.31], [-0.02, 0.02, 13.46], [-0.06, 0.21, 17.47], [-6.77, 11.41, 16.46], [2.3, 6.85, 7.13], [0.02, 4.56, 6.72], [0.01, 4.57, 10.05], [2.29, 6.85, 10.2], [2.29, 6.86, 13.32], [-0.0, 4.58, 13.47], [-0.02, 4.59, 17.01], [2.35, 6.76, 16.48], [-2.27, 2.28, 7.13], [0.02, 9.14, 6.72], [0.01, 9.14, 10.05], [-2.28, 2.28, 10.2], [2.28, 11.44, 13.33], [0.03, 9.13, 13.42], [0.12, 8.89, 17.67], [2.21, 11.5, 16.52], [-3.43, 6.76, 36.48], [-4.66, 9.2, 36.45], [-5.87, 7.06, 34.78], [-7.25, 9.82, 33.71], [-4.04, 7.98, 32.62], [-5.43, 10.73, 31.56], [-6.64, 8.56, 29.91], [-5.1, 5.53, 29.81], [-4.08, 8.05, 26.53], [-5.3, 10.49, 26.44], [-6.51, 8.33, 24.79], [-5.12, 5.57, 23.62], [-4.67, 9.24, 22.65], [-3.19, 6.45, 21.52], [-7.11, 9.55, 19.89], [-5.57, 6.82, 19.81], [-6.18, 12.25, 36.48], [1.74, 5.54, 36.45], [0.53, 3.4, 34.78], [-0.85, 6.16, 33.71], [-6.79, 13.47, 32.62], [0.97, 7.08, 31.56], [-0.24, 4.9, 29.91], [-7.84, 11.02, 29.81], [-6.82, 13.53, 26.53], [1.1, 6.83, 26.44], [-0.11, 4.67, 24.79], [-7.87, 11.05, 23.68], [1.71, 5.57, 22.65], [-6.12, 11.99, 21.52], [-0.66, 6.15, 19.79], [0.51, 3.09, 19.78], [0.23, 8.59, 36.48], [-1.0, 11.03, 36.45], [-2.21, 8.89, 34.78], [-3.6, 11.65, 33.71], [-0.38, 9.81, 32.62], [-1.77, 12.56, 31.56], [-2.98, 10.39, 29.91], [-1.44, 7.36, 29.81], [-0.42, 9.88, 26.53], [-1.64, 12.32, 26.44], [-2.85, 10.16, 24.79], [-1.49, 7.42, 23.7], [-1.06, 11.08, 22.66], [0.35, 8.31, 21.6], [-3.73, 11.62, 19.79], [-2.19, 8.86, 19.92], [-2.52, 14.08, 36.48], [-3.74, 16.52, 36.45], [-4.96, 14.38, 34.78], [2.81, 7.99, 33.71], [-3.13, 15.29, 32.62], [-4.51, 18.05, 31.56], [-5.72, 15.88, 29.91], [-4.18, 12.85, 29.81], [-3.17, 15.36, 26.53], [-4.39, 17.81, 26.44], [-5.59, 15.65, 24.79], [-4.24, 12.91, 23.62], [-3.74, 16.53, 22.64], [-2.4, 13.8, 21.5], [2.89, 7.95, 19.92], [-4.96, 14.34, 19.94], [-0.69, 1.28, 36.48], [-1.91, 3.72, 36.45], [1.45, 10.72, 34.78], [0.06, 13.47, 33.71], [-1.3, 2.49, 32.62], [-2.68, 5.25, 31.56], [0.68, 12.22, 29.91], [2.22, 9.19, 29.81], [-1.34, 2.56, 26.53], [-2.56, 5.01, 26.44], [0.81, 11.99, 24.79], [2.18, 9.24, 23.71], [-1.89, 3.75, 22.64], [-0.56, 0.99, 21.58], [0.18, 13.25, 19.97], [1.43, 10.57, 20.07]], "relaxed_positions_A": [[-2.27, 6.85, 7.13], [-4.56, 4.56, 6.72], [-4.56, 4.57, 10.05], [-2.28, 6.85, 10.2], [-2.29, 6.87, 13.32], [-0.02, 13.74, 13.47], [-4.71, 4.76, 16.9], [-2.38, 6.94, 16.48], [-2.27, 11.42, 7.13], [-4.56, 9.14, 6.72], [-4.56, 9.14, 10.05], [-2.28, 11.43, 10.2], [-2.26, 11.4, 13.34], [-4.58, 9.15, 13.45], [-4.59, 9.17, 17.67], [-2.08, 11.25, 16.53], [-6.84, 6.85, 7.13], [-4.56, 13.71, 6.72], [-4.56, 13.71, 10.05], [-6.85, 6.85, 10.2], [-6.88, 6.89, 13.32], [-4.55, 13.7, 13.48], [-4.44, 13.54, 16.94], [-2.47, 16.18, 16.5], [-6.84, 11.42, 7.13], [-9.13, 9.14, 6.72], [-9.14, 9.14, 10.05], [-6.85, 11.43, 10.2], [-6.85, 11.42, 13.32], [-0.02, 0.02, 13.49], [-0.08, 0.2, 17.47], [-6.79, 11.41, 16.49], [2.3, 6.85, 7.13], [0.02, 4.56, 6.72], [0.01, 4.57, 10.05], [2.29, 6.85, 10.2], [2.29, 6.86, 13.33], [-0.0, 4.57, 13.5], [-0.03, 4.59, 16.97], [2.36, 6.76, 16.51], [-2.27, 2.28, 7.13], [0.02, 9.14, 6.72], [0.01, 9.14, 10.05], [-2.28, 2.28, 10.2], [2.27, 11.44, 13.34], [0.02, 9.13, 13.44], [0.13, 8.89, 17.68], [2.19, 11.5, 16.54], [-3.42, 6.75, 36.51], [-4.65, 9.19, 36.48], [-5.86, 7.04, 34.8], [-7.24, 9.8, 33.74], [-4.03, 7.96, 32.65], [-5.42, 10.72, 31.59], [-6.63, 8.55, 29.94], [-5.08, 5.52, 29.84], [-4.07, 8.03, 26.56], [-5.29, 10.48, 26.47], [-6.5, 8.32, 24.81], [-5.12, 5.57, 23.66], [-4.66, 9.23, 22.66], [-3.2, 6.42, 21.55], [-7.15, 9.61, 19.92], [-5.58, 6.82, 19.82], [-6.16, 12.23, 36.51], [1.76, 5.53, 36.48], [0.54, 3.39, 34.8], [-0.84, 6.14, 33.74], [-6.77, 13.45, 32.65], [0.99, 7.06, 31.59], [-0.22, 4.89, 29.94], [-7.83, 11.0, 29.84], [-6.81, 13.52, 26.56], [1.11, 6.82, 26.47], [-0.09, 4.66, 24.81], [-7.86, 11.05, 23.69], [1.72, 5.56, 22.66], [-6.1, 12.02, 21.55], [-0.68, 6.11, 19.81], [0.54, 3.13, 19.81], [0.24, 8.58, 36.51], [-0.99, 11.01, 36.48], [-2.2, 8.87, 34.8], [-3.58, 11.63, 33.74], [-0.37, 9.79, 32.65], [-1.76, 12.55, 31.59], [-2.97, 10.37, 29.94], [-1.43, 7.35, 29.84], [-0.41, 9.86, 26.56], [-1.63, 12.3, 26.47], [-2.84, 10.14, 24.81], [-1.48, 7.41, 23.71], [-1.03, 11.07, 22.68], [0.39, 8.31, 21.64], [-3.72, 11.63, 19.81], [-2.17, 8.82, 19.94], [-2.5, 14.06, 36.51], [-3.73, 16.5, 36.48], [-4.94, 14.36, 34.8], [2.82, 7.97, 33.74], [-3.12, 15.28, 32.65], [-4.5, 18.03, 31.59], [-5.71, 15.86, 29.94], [-4.17, 12.83, 29.84], [-3.15, 15.35, 26.56], [-4.38, 17.79, 26.47], [-5.58, 15.63, 24.81], [-4.22, 12.9, 23.66], [-3.74, 16.53, 22.67], [-2.39, 13.8, 21.54], [2.86, 7.95, 19.93], [-4.94, 14.35, 19.95], [-0.68, 1.26, 36.51], [-1.9, 3.7, 36.48], [1.46, 10.7, 34.8], [0.07, 13.46, 33.74], [-1.29, 2.48, 32.65], [-2.67, 5.23, 31.59], [0.69, 12.2, 29.94], [2.23, 9.17, 29.84], [-1.32, 2.54, 26.56], [-2.55, 4.99, 26.47], [0.82, 11.97, 24.81], [2.19, 9.23, 23.75], [-1.9, 3.75, 22.67], [-0.59, 0.98, 21.63], [0.18, 13.24, 19.97], [1.48, 10.58, 20.05]], "largest_force_eV_per_A": 0.054}, "run_times": ["structure search with the learned potential PET-MAD and D3 (128 atoms): 189 s on 16 vCPUs (AMD EPYC).", "r²SCAN+rVV10 relaxation of a slab in our DFT code, 3 runs (48 to 128 atoms): 37 to 367 s each on 16 vCPUs (AMD EPYC).", "r²SCAN+rVV10 single point of a slab in our DFT code (128 atoms): 203 s on 60 vCPUs (AMD EPYC).", "r²SCAN+rVV10 single point of a slab in our DFT code, 2 runs (48 to 80 atoms): 34 to 158 s each on 16 vCPUs (AMD EPYC)."]}